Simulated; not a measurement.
{"formula": "Ti4ZnC2Sb", "space_group": "P-6m2", "property": "plasma frequency and Fermi velocity", "method": {"name": "r²SCAN", "program": "The DFT code and BoltzTraP2 26.3.1", "known_error": "In our tests on 28 metals, its plasma frequencies missed the measured ones by 13% in the median and were mostly too high, most of all in the magnets Fe and FeSn, at 1.7 and 2.6 times the measured."}, "notes": ["BoltzTraP2 interpolated the bands from 340 irreducible k-points. The sums over the Fermi surface are at 300 K, without spin–orbit coupling. The plasma frequency is Drude's, unscreened. All electrons are taken to have one mean free path λ, which isn't calculated. Correlations that make electrons heavier are left out."], "values": {"plasma_frequency_eV": 3.65, "rms_fermi_velocity_1e5_m_per_s": 3.92, "resistivity_times_mean_free_path_1e-16_ohm_m2": 15.6, "lowest_plasma_frequency_eV": 1.66, "highest_plasma_frequency_eV": 4.31, "resistivity_times_mean_free_path_along_best_axis_1e-16_ohm_m2": 11.5, "resistivity_times_mean_free_path_along_worst_axis_1e-16_ohm_m2": 54.2}, "structure": {"cell": {"a": 3.139, "c": 13.407}, "sites": [["Ti", "2g", 0, 0, 0.3318], ["Ti", "2h", "1/3", "2/3", 0.1646], ["Zn", "1a", 0, 0, 0], ["C", "2i", "2/3", "1/3", 0.2478], ["Sb", "1d", "1/3", "2/3", 0.5]], "relaxed_in": "r²SCAN", "starting_structure": "a calculated one from the Open Quantum Materials Database"}, "ground_state": {"method": "r²SCAN", "program": "dft", "energy_above_hull_meV_per_atom": 74, "magnetic_order": "none"}, "notes_on_the_results": {"notes": ["The plasma frequency is 4.31 eV in the ab plane and 1.66 along c, with a root mean square of 3.65. On their own k-mesh, these sums have 0.47 states per eV and atom at the Fermi level.", "The resistivity times λ is 11.5 × 10⁻¹⁶ Ω m² in the ab plane and 54.2 along c, with a harmonic mean of 15.6."]}, "run_times": {"this_property": ["r²SCAN single point with band energies, 2 runs (8 atoms, 441 k-points): 16 s (bands at 81 k-points) and 21 s (bands at 144 k-points) on 4 vCPUs (AMD EPYC).", "r²SCAN single point with band energies, 3 runs (8 atoms, 441 k-points): from 12 s (bands at 340 k-points) to 14 s (bands at 320 k-points) on 16 vCPUs (AMD EPYC), summing to 38 s.", "BoltzTraP2, band interpolation and Boltzmann transport, 3 runs (8 atoms, 6 bands): from 4 s (144 irreducible k-points) to 5 s (81 irreducible k-points) on 4 vCPUs (AMD EPYC), summing to 13 s.", "Together these used 13 vCPU-minutes."]}}